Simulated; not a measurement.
{"formula": "LaV3O9", "space_group": "P2_1/m", "property": "barrier to an ion's migration", "of": {"ion": "La", "charge": 3, "mechanism": "interstitial", "path": "the easiest that leads in all three directions"}, "method": {"name": "r²SCAN in a supercell, on paths from nudged elastic bands in the learned potential PET-MAD", "program": "The DFT code, with UPET 0.3.1 and ASE 3.30 for the paths", "known_error": "For insulators' own interstitials we have compared only four barriers with measurements, and plain r²SCAN was 0.2 to 0.4 eV too low for F in three fluorites, and 0.06 for Ag in AgBr; the highest of those barriers is about 1.0 eV."}, "notes": ["The barrier is the least energy, above the lowest form of one isolated interstitial, at which the hops that were found join into one network in three directions. The energy to make the interstitial, its binding to other defects, and zero-point motion are left out.", "The potential's own figures, the hops' lengths and the size corrections come from structures that the learned potential PET-MAD relaxed and DFT didn't. The potential was trained on r²SCAN, and has no notion of charge.", "Each energy has its own size correction, for the strain between the defect and its periodic copies, which the potential finds in a cell of 312 atoms.", "Within one search, any second potential only recalculates the energies, with no atom moved, and its figures aren't given here.", "The search follows a limited number of forms and hops, and can miss a lower path.", "Fixed settings of the search for hops, unless a run says otherwise: BFGS relaxes the defect's forms to 0.015 eV/Å or for 150 steps, whichever comes first. Each hop is first relaxed halfway along, in up to 5 of the roomiest ways past the atoms in between. Only hops that may bear on a barrier, and a few more, get a band, by one of those ways. Another way gets one only if its middle lies below that band's top, so a lower way can be missed. A band starts with 5 to 9 images between its ends, and has springs of 1 eV/Å² and the improved tangent. FIRE moves it to 0.3 eV/Å or for 25 steps, and then, with its top image climbing and looser limits for the others, to 0.04 eV/Å or for 80 steps. A band that passes a resting place is split there. A top image that hasn't settled is then moved on its own, by BFGS. A hop is given up if its ends relax to other places, if over 0.12 eV/Å is left on its top image, or if an atom jumps over 2.2 Å between images. In a larger cell BFGS relaxes each form and saddle to 0.01 eV/Å or for 110 steps, with a saddle kept from moving along its band. Any band still running 120 minutes into the search is stopped, and so is any relaxation at 180 minutes.", "Fixed settings of DFT's correction of a hop: it takes up to 10 quasi-Newton steps, which start from the potential's force constants and move no atom over 0.2 Å. They end once the next is predicted to change the energy by under 0.02 eV, or 0.06 after the last that is allowed, and that change is added. A saddle whose first forces reach 0.15 eV/Å (rms) is also tested by a step off it, if any step is left.", "The remaining notes are on the crystal's structure and ground state.", "In our tests on thirteen oxides of pentavalent V, the gap in r²SCAN was from 13% narrower than the measured one to 30% wider, and more often wider."], "values": {"barrier_in_all_three_directions_eV": 2.47, "hops_calculated_in_DFT": [{"between": "form B and form B", "length_Å": 2.53, "saddle_above_the_lowest_form_eV": 2.39}, {"between": "form B and form B", "atoms_move_by_Å": [3.14, 2.76], "saddle_above_the_lowest_form_eV": 2.44}, {"between": "form A and form B", "length_Å": 5.28, "saddle_above_the_lowest_form_eV": 2.47}, {"between": "form A and form B", "atoms_move_in_step": false, "atoms_move_by_Å": [4.38, 2.76], "saddle_above_the_lowest_form_eV": 2.47}, {"between": "form A and form B", "atoms_move_in_step": false, "atoms_move_by_Å": [4.48, 3.14], "saddle_above_the_lowest_form_eV": 2.57}, {"between": "form A and form B", "length_Å": 3.16, "saddle_above_the_lowest_form_eV": 2.57}], "neighbours_of_the_moving_ion": {"at_the_limiting_saddle": "4 O at 2.22 to 2.38 Å, 5 more O at 2.80 to 2.87 Å and 3 V at 2.90 to 2.99 Å", "nearest_other_atom_there": "V at 3.50 Å", "nearest_O_there_had_they_not_moved": "1.60 to 2.43 Å"}, "size_correction_in_the_barrier_eV": -0.2, "by_the_learned_potential_alone": {"barrier_in_all_three_directions_eV": null, "energies_along_the_limiting_hop_without_size_correction_eV": [0.0, 1.55, 2.53, 2.18, 1.27, 0.36, 0.01, 0.43, 1.55, 2.49, 1.69], "limiting_hop_bows_by_Å": 2.8}}, "structure": {"cell": {"a": 4.974, "b": 9.489, "c": 7.44, "beta": 100.25}, "sites": [["La", "2e", 0.0784, 0.25, 0.0009], ["V", "2e", 0.7358, 0.25, 0.3487], ["V", "4f", 0.4441, 0.5725, 0.3011], ["O", "2e", 0.0654, 0.25, 0.3532], ["O", "2e", 0.6141, 0.25, 0.125], ["O", "2e", 0.7165, 0.25, 0.723], ["O", "4f", 0.2227, 0.0089, 0.1442], ["O", "4f", 0.2817, 0.1096, 0.7815], ["O", "4f", 0.3883, 0.5926, 0.5598]], "relaxed_in": "r²SCAN", "starting_structure": "a calculated one from the Materials Project"}, "ground_state": {"method": "r²SCAN", "program": "dft", "energy_above_hull_meV_per_atom": 14, "magnetic_order": "none"}, "notes_on_the_results": {"notes": ["The supercell has 78 atoms and repeats every 9.5 Å, with the crystal's lattice held. The interstitial is made by adding La³⁺, against a uniform background charge, so no polaron goes with it. A real interstitial may take a lower charge than that.", "As the potential relaxes it, without DFT, the interstitial can rest in several forms. Form A is at (0.00, 0.00, 0.50), with 8 O at 2.41 to 2.64 Å and 6 V at 3.13 to 3.23 Å. Form B, which is 1.60 eV higher, is at (0.72, 0.05, 0.09), with 6 O at 2.28 to 2.55 Å, 2 more O at 2.74 to 2.78 Å and 3 V at 2.95 to 3.03 Å.", "As the potential relaxes it, the path of the 2.47 eV hop bows 2.8 Å, so there may be other ways between its ends, which weren't followed.", "In the potential, and before any correction for the cell's size, the limiting hop has a resting place on the way, 2.53 eV below the saddle.", "On the potential's interstitial and saddle, r²SCAN found forces of 0.47 eV/Å (rms). Relaxing them in r²SCAN moved atoms by up to 0.10 Å. That took 2 steps for the interstitial and 2 steps for the saddle.", "Of 24 candidate hops, the potential has a finished band for 15. With no correction for the cell's size, it has the limiting hop's top at 2.53 eV. The lowest hops that this calculation left to the potential are one from form B to form B, in which 2 atoms move together, by 3.66 and 2.76 Å, with its top at 2.02 eV; one from form A to form A, of 4.74 Å along b, at 2.54 eV; another from form B to form B, in which 2 atoms move together, by 3.66 and 2.76 Å, at 2.65 eV. Those with no finished band include one from form B to form B, in which 2 atoms move, by 3.66 and 3.14 Å, whose roughly relaxed middle lies at 2.36 eV.", "The easiest path, which crosses the crystal along b, takes 2.17 eV without a size correction, by a calculation that rests partly on structures which only the potential PET-OMat relaxed.", "The potential's own barrier has no value, since the search failed to reach the saddle of a hop that may decide the barrier. Taken as they stand, its energies give 2.33 eV."]}, "run_times": {"this_property": ["The learned potential PET-MAD, relaxations and nudged elastic bands for an interstitial's hops, then single points of the smaller cell in PET-OMat (79 atoms, at least 15 paths, minima and saddles relaxed again with 313 atoms): 2.2 h on 16 vCPUs (AMD EPYC).", "The learned potential PET-MAD, finite-difference Hessian to precondition DFT's steps, 7 runs (79 atoms): 49 to 58 s each on 4 vCPUs (Intel Xeon), summing to 6.2 min.", "r²SCAN single point, 27 runs (79 atoms, 1 k-point, charged cell): 17 to 31 s each on 4 vCPUs (AMD EPYC), summing to 11 min.", "Together these used 37 vCPU-hours."]}}